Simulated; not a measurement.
{"material": "amorphous SiO₂/largely crystalline HfO₂ with an oxide layer of 75% Nb and 25% Ca", "family": "dipole layers between amorphous silica and largely crystalline hafnia", "design": {"dopant": "Ca", "codopant": "Nb", "share": 75}, "added_cations_1e14_per_cm2": {"Ca": 1.81, "Nb": 5.44}, "method": "Learned potentials made this structure. NEP89 quenched the two films, and PET-MAD relaxed them, and then, with every mass set to 25 u, melted the middle of the stack at 5000 K, held it at 3200 K for 4.5 ps, cooled it to 1400 K in 9 ps and then to 100 K, and relaxed it. r²SCAN at 500 eV (PAW, Γ point, dipole correction) then relaxed it for up to 12 steps, towards 0.12 eV/Å. Atoms tagged 0 stayed where the potentials put them, and those tagged 2 moved as one body. The undoped stacks' and crystalline oxides' values were calculated beforehand in the DFT code, with the same PAW files. A threshold shift is the vacuum step of a blank, which is the same stack with a layer of HfO₂, less this stack's.", "check_against_measurements": "This method missed its check: for six elements, differences between mean shifts were 0.32 V off, where 0.25 was allowed and predicting no change gives 0.44. That supports a large change's direction, and not its size. The other quantities are unchecked. No measured shift was compared for Ca. No measured shift was compared for Nb.", "limits": "There is no silicon channel, gate metal or fixed charge, and the layer was put at the interface by hand. The potentials have no explicit long-range electrostatics. PET-MAD's energies favour large dipoles more than r²SCAN's do, so it probably exaggerates differences between layers. The slab's free faces can set its gap. The melt's height is fixed by an assumed volume for each oxide, which the added thickness mostly repeats.", "note": "This is one small glass. Its step scatters from glass to glass by 0.6 to 1.2 V, depending on the layer, so only the mean of many is a prediction. A state's shares are as the DFT code divides it among the atoms, and another division would give other shares.", "zero_of_the_shifts": "The blank only adds HfO₂ to HfO₂, which should shift nothing, yet its vacuum step lies 0.26 ± 0.05 V from that of the stack with no layer, for an unknown cause. So the zero of these shifts is unsure by about that much, and those from the blank were mostly more negative than the measured ones.", "threshold_shift_of_all_cells_V": {"mean": -0.289, "standard_error": 0.073, "cells": 126, "mean_from_the_stack_with_no_layer": -0.029}, "r2SCAN": {"vacuum_step_hafnia_less_silica_eV": 0.165, "slab_gap_eV": 2.773, "highest_filled_state_shares": {"Si": 0.0, "O": 0.94, "Hf": 0.06, "Nb": 0.0, "Ca": 0.0}, "lowest_empty_state_shares": {"Si": 0.02, "O": 0.31, "Hf": 0.01, "Nb": 0.66, "Ca": 0.01}, "threshold_shift_V": -0.561, "largest_force_left_eV_per_angstrom": 0.113, "dopants": {"Ca": {"effective_coordination_number": 5.26, "oxygen_bond_angstrom": 2.423, "share_of_its_oxygens_on_Si": 0.8, "share_of_its_oxygens_on_Hf": 0.0}, "Nb": {"effective_coordination_number": 4.77, "oxygen_bond_angstrom": 1.932, "share_of_its_oxygens_on_Si": 0.3, "share_of_its_oxygens_on_Hf": 0.59}}, "Si_O_Si_bridges": 42, "oxygens_on_one_Si": 12, "O_O_bonds": 0}, "structure_from_the_learned_potentials": {"cell_angstrom": [10.5, 10.5, 30.0], "elements": "Si O O Si Si Si Si O O Si Si O Si O O O O O O Si O O Si O O O O Si O Si O Si O O O O O O Si O O O Si O Si O Si Si O Si O Si Si O O Si O O O O O O O Si O Si O O O O O O O O O O Hf O O O O O O Hf Hf O Hf Hf Hf Hf O Hf O O Hf Hf Hf O O O O O O Hf Hf O O O O O O O Hf O O Hf O O O O O Hf O Hf O O O O O O O Hf O Hf O Hf Hf O O O Hf O Hf Hf O O Nb O O Nb Nb O O Nb O Ca O Nb O O O Ca O O O O O O Nb", "tags": "1110011111001010100011011001101010001010101110000111001010011011011101011112112112111111121112112111212211211121221112212111221212211211211122111111111111111111111111111", "positions_angstrom": [[10.261, 1.714, 12.849], [3.61, 4.152, 10.491], [5.072, 6.65, 14.145], [3.596, 3.694, 6.41], [5.059, 10.08, 8.23], [4.571, 2.628, 13.685], [3.783, 5.632, 14.088], [1.136, 1.885, 11.977], [0.605, 5.749, 11.276], [3.487, 8.907, 12.139], [6.963, 6.134, 7.998], [6.933, 4.547, 8.288], [9.422, 9.693, 10.989], [4.485, 0.013, 5.02], [5.81, 5.219, 11.717], [4.47, 0.942, 7.534], [4.619, 8.303, 16.084], [0.477, 1.61, 7.677], [4.698, 9.013, 7.082], [1.615, 8.083, 6.869], [6.331, 8.967, 13.8], [10.082, 6.199, 9.104], [4.222, 6.594, 6.363], [2.264, 7.935, 11.734], [9.318, 3.904, 9.687], [10.227, 4.294, 7.019], [6.672, 10.283, 8.397], [5.074, 8.259, 14.474], [6.169, 1.474, 19.932], [5.058, 1.201, 6.017], [6.117, 2.635, 13.059], [3.952, 9.093, 5.619], [9.91, 10.356, 9.543], [4.401, 7.62, 5.082], [2.312, 8.982, 5.66], [0.42, 6.954, 6.797], [3.738, 8.886, 13.733], [8.428, 6.353, 7.295], [3.006, 3.395, 9.247], [5.656, 6.439, 7.105], [9.923, 9.065, 17.881], [4.059, 3.789, 7.958], [2.653, 1.484, 11.487], [2.89, 1.869, 9.9], [7.817, 3.474, 9.179], [4.502, 2.638, 5.566], [7.608, 0.792, 7.498], [0.862, 3.185, 7.494], [8.03, 2.126, 8.369], [5.128, 7.787, 9.971], [10.28, 8.33, 11.304], [9.788, 5.314, 10.424], [9.959, 5.845, 7.536], [2.048, 3.235, 6.394], [7.889, 9.33, 11.324], [10.395, 0.1, 7.931], [6.561, 7.19, 9.334], [1.39, 3.783, 8.921], [3.802, 5.15, 5.762], [3.075, 10.414, 11.672], [8.485, 5.504, 11.419], [8.996, 0.065, 7.069], [4.15, 6.507, 10.0], [4.273, 5.398, 11.208], [0.916, 9.347, 7.67], [0.805, 7.24, 11.969], [7.003, 3.143, 10.538], [4.961, 8.248, 11.573], [6.688, 1.162, 6.182], [4.536, 9.231, 9.475], [2.917, 7.122, 7.278], [8.987, 2.805, 12.567], [3.288, 7.973, 21.203], [9.534, 2.234, 20.106], [1.674, 1.05, 20.612], [6.88, 0.337, 24.98], [5.07, 7.148, 20.53], [8.673, 10.1, 20.537], [8.81, 6.113, 23.34], [0.571, 9.298, 20.107], [2.389, 8.53, 18.305], [10.074, 4.073, 22.599], [3.741, 5.414, 20.211], [8.34, 3.623, 19.213], [0.307, 6.057, 15.263], [7.344, 2.692, 15.367], [2.164, 2.291, 18.868], [6.663, 10.115, 20.058], [0.337, 2.47, 21.657], [5.407, 5.914, 23.85], [5.32, 8.615, 19.028], [5.804, 2.275, 21.83], [1.09, 6.587, 17.141], [3.72, 9.505, 23.808], [5.903, 7.242, 17.525], [0.039, 6.016, 21.974], [7.746, 7.692, 22.634], [3.295, 0.589, 18.373], [8.951, 5.276, 16.218], [6.834, 3.793, 20.517], [6.792, 4.915, 24.824], [3.701, 6.492, 17.689], [0.512, 7.614, 23.104], [5.64, 9.956, 23.79], [2.613, 9.736, 19.863], [6.457, 8.501, 21.276], [7.554, 2.78, 22.89], [6.146, 6.255, 22.034], [1.555, 3.707, 20.337], [0.745, 1.157, 17.979], [2.132, 2.576, 22.725], [7.019, 7.842, 15.941], [2.884, 0.648, 22.552], [6.205, 7.984, 23.96], [4.272, 4.083, 14.39], [9.729, 7.357, 19.143], [4.0, 10.46, 21.084], [6.525, 0.369, 22.173], [4.766, 4.2, 22.827], [9.05, 5.416, 19.267], [3.653, 6.645, 24.352], [3.091, 4.16, 21.827], [3.496, 3.714, 18.208], [9.675, 0.344, 18.927], [8.688, 9.371, 23.251], [10.032, 0.905, 22.695], [10.441, 1.604, 14.45], [9.044, 2.5, 24.929], [9.664, 7.885, 15.524], [1.98, 5.739, 22.317], [4.6, 1.391, 23.376], [2.102, 5.319, 18.685], [0.545, 4.144, 15.107], [8.322, 1.029, 23.811], [0.98, 3.808, 17.858], [10.282, 9.417, 22.011], [8.446, 4.156, 24.025], [9.269, 7.557, 21.128], [7.894, 7.698, 18.186], [5.96, 5.952, 19.121], [2.603, 7.772, 23.108], [1.598, 9.703, 22.856], [5.226, 4.033, 19.212], [0.331, 2.56, 16.254], [5.952, 5.457, 16.474], [5.465, 0.935, 16.95], [8.48, 8.823, 16.499], [7.438, 5.076, 13.853], [3.345, 5.649, 12.525], [2.702, 7.773, 16.708], [7.379, 3.91, 12.239], [0.854, 6.357, 19.955], [4.389, 1.359, 14.675], [7.221, 1.45, 16.822], [3.614, 2.372, 12.427], [7.395, 0.272, 13.214], [7.74, 0.012, 18.178], [7.355, 4.608, 15.685], [2.612, 6.271, 15.056], [2.53, 9.697, 16.009], [2.352, 2.077, 16.292], [7.174, 7.327, 12.327], [9.643, 0.312, 12.242], [7.994, 0.073, 15.631], [4.168, 2.856, 20.615], [6.779, 3.359, 17.858], [9.029, 2.202, 17.496], [0.447, 6.933, 13.501], [3.545, 0.703, 16.352]]}, "structure_after_r2SCAN": {"cell_angstrom": [10.5, 10.5, 30.0], "elements": "Si O O Si Si Si Si O O Si Si O Si O O O O O O Si O O Si O O O O Si O Si O Si O O O O O O Si O O O Si O Si O Si Si O Si O Si Si O O Si O O O O O O O Si O Si O O O O O O O O O O Hf O O O O O O Hf Hf O Hf Hf Hf Hf O Hf O O Hf Hf Hf O O O O O O Hf Hf O O O O O O O Hf O O Hf O O O O O Hf O Hf O O O O O O O Hf O Hf O Hf Hf O O O Hf O Hf Hf O O Nb O O Nb Nb O O Nb O Ca O Nb O O O Ca O O O O O O Nb", "tags": "1110011111001010100011011001101010001010101110000111001010011011011101011112112112111111121112112111212211211121221112212111221212211211211122111111111111111111111111111", "positions_angstrom": [[10.6, 1.782, 12.866], [3.615, 4.228, 10.5], [5.431, 6.728, 14.09], [3.596, 3.694, 6.41], [5.059, 10.08, 8.23], [4.938, 2.686, 13.633], [4.151, 5.692, 14.08], [1.429, 1.97, 11.941], [0.796, 5.794, 11.161], [3.698, 8.945, 12.115], [6.963, 6.134, 7.998], [6.933, 4.547, 8.288], [9.644, 9.757, 11.039], [4.485, 0.013, 5.02], [5.994, 5.211, 11.682], [4.47, 0.942, 7.534], [5.15, 8.471, 16.023], [0.477, 1.61, 7.677], [4.698, 9.013, 7.082], [1.615, 8.083, 6.869], [6.607, 9.055, 13.741], [10.141, 6.278, 9.074], [4.222, 6.594, 6.363], [2.484, 7.987, 11.662], [9.371, 3.984, 9.622], [10.227, 4.294, 7.019], [6.672, 10.283, 8.397], [5.358, 8.345, 14.394], [7.51, 1.853, 19.839], [5.058, 1.201, 6.017], [6.475, 2.694, 13.053], [3.952, 9.093, 5.619], [10.008, 10.405, 9.556], [4.401, 7.62, 5.082], [2.312, 8.982, 5.66], [0.42, 6.954, 6.797], [3.967, 8.891, 13.708], [8.428, 6.353, 7.295], [3.036, 3.436, 9.263], [5.656, 6.439, 7.105], [10.726, 9.106, 17.946], [4.059, 3.789, 7.958], [2.929, 1.542, 11.486], [3.074, 1.903, 9.884], [7.86, 3.491, 9.179], [4.502, 2.638, 5.566], [7.608, 0.792, 7.498], [0.862, 3.185, 7.494], [8.03, 2.126, 8.369], [5.235, 7.801, 9.961], [10.493, 8.374, 11.302], [9.932, 5.364, 10.376], [9.959, 5.845, 7.536], [2.048, 3.235, 6.394], [8.119, 9.422, 11.393], [10.395, 0.1, 7.931], [6.65, 7.231, 9.293], [1.39, 3.783, 8.921], [3.802, 5.15, 5.762], [3.319, 10.468, 11.682], [8.686, 5.578, 11.417], [8.996, 0.065, 7.069], [4.293, 6.509, 10.01], [4.452, 5.391, 11.209], [0.916, 9.347, 7.67], [1.037, 7.262, 11.896], [7.166, 3.15, 10.583], [5.169, 8.29, 11.549], [6.688, 1.162, 6.182], [4.556, 9.209, 9.466], [2.917, 7.122, 7.278], [9.326, 2.866, 12.556], [4.25, 8.249, 21.155], [10.514, 2.399, 20.054], [2.779, 1.351, 20.588], [7.856, 0.617, 24.918], [6.009, 7.4, 20.484], [9.536, 10.294, 20.538], [9.786, 6.393, 23.278], [1.537, 9.786, 20.108], [3.142, 8.688, 18.404], [11.05, 4.353, 22.536], [4.635, 5.66, 20.147], [9.078, 3.581, 19.199], [0.866, 6.199, 15.257], [7.965, 2.788, 15.3], [2.997, 2.467, 18.783], [7.554, 10.382, 20.037], [1.296, 2.742, 21.592], [6.384, 6.193, 23.787], [6.098, 8.878, 18.973], [6.786, 2.597, 21.77], [1.626, 6.741, 17.264], [4.697, 9.785, 23.746], [6.592, 7.517, 17.408], [1.002, 6.289, 21.943], [8.723, 7.971, 22.571], [4.137, 0.756, 18.317], [9.47, 5.561, 16.038], [7.632, 4.178, 20.462], [7.769, 5.195, 24.761], [4.326, 6.659, 17.597], [1.489, 7.894, 23.041], [6.616, 10.236, 23.727], [3.629, 9.976, 19.861], [7.4, 8.751, 21.201], [8.53, 3.06, 22.828], [7.099, 6.528, 21.975], [2.51, 3.936, 20.262], [1.542, 1.324, 17.94], [3.108, 2.856, 22.662], [7.729, 8.16, 15.875], [3.861, 0.928, 22.49], [7.182, 8.264, 23.898], [4.619, 4.128, 14.361], [10.464, 7.248, 18.962], [5.086, 10.748, 21.004], [7.502, 0.649, 22.11], [5.742, 4.48, 22.764], [9.826, 5.371, 19.045], [4.63, 6.925, 24.289], [4.062, 4.423, 21.773], [4.332, 3.887, 18.16], [10.592, 0.375, 18.939], [9.665, 9.651, 23.189], [11.009, 1.185, 22.633], [10.953, 1.745, 14.439], [10.021, 2.78, 24.867], [10.478, 8.147, 15.564], [2.957, 6.019, 22.255], [5.577, 1.671, 23.314], [2.887, 5.44, 18.661], [1.102, 4.28, 15.148], [9.298, 1.309, 23.748], [1.807, 3.946, 17.792], [11.254, 9.672, 21.971], [9.423, 4.436, 23.962], [10.19, 7.742, 21.0], [8.629, 7.814, 18.09], [6.756, 6.261, 18.997], [3.58, 8.052, 23.045], [2.575, 9.983, 22.794], [6.053, 4.35, 19.122], [1.046, 2.673, 16.232], [6.541, 5.702, 16.416], [6.202, 1.055, 16.823], [9.228, 9.021, 16.526], [7.724, 5.073, 13.851], [3.588, 5.706, 12.56], [3.207, 7.951, 16.783], [7.712, 3.959, 12.255], [1.645, 6.482, 19.932], [4.933, 1.358, 14.563], [7.978, 1.565, 16.742], [3.945, 2.405, 12.402], [7.681, 0.377, 13.245], [8.603, 0.1, 18.1], [7.906, 4.711, 15.74], [3.047, 6.38, 15.093], [3.091, 9.831, 16.074], [3.115, 2.199, 16.241], [7.366, 7.392, 12.312], [9.961, 0.367, 12.282], [8.681, 0.225, 15.55], [5.172, 3.104, 20.565], [7.544, 3.637, 17.714], [9.76, 2.392, 17.396], [0.768, 6.895, 13.427], [4.245, 0.781, 16.309]]}, "run_times": ["melt and quench of 2 cells with the learned potential PET-MAD, 64 runs (169 atoms): 3,051 to 6,367 s each on 4 vCPUs (AMD EPYC).", "r²SCAN relaxation, 128 runs (169 atoms): 98 to 828 s each on 16 vCPUs (AMD EPYC, Intel Xeon).", "HSE06 single point, 3 runs (169 atoms): 492 to 898 s each on 16 vCPUs (AMD EPYC, Intel Xeon)."]}